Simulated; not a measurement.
{"formula": "Sc2CuAgSn2", "space_group": "P3m1", "property": "orbital make-up of the electronic states", "method": {"name": "r²SCAN, with Löwdin's projections of the states", "program": "our DFT code", "known_error": "In our tests on 61 crystals, our DFT code and VASP agreed within 0.05 eV on a centre and 1 point on a share nine times in ten, but another choice of orbitals often changes a share by 10 to 60% of itself, and typically moves a centre by 0.1 eV, or by 0.3 for an early metal's d and 0.7 for a metal's p."}, "notes": ["Our DFT code projects the states on free atoms' orbitals, made orthogonal by Löwdin's method, and our own script averages over energy, so counts and shares are approximate.", "A shell's centre is the mean energy of the middle 80% of its filled states, over all its element's atoms, and its marks are the means around their 10% and 90% points. Its count includes its share of the bonds, so a formally empty shell has one too.", "Energies are from the Fermi level, and states are counted down to −12 eV, or −17 for Sc 3d, Sn 5s and Sn 5p. A shell may have gaps between its marks, so its centre is a mean and needn't be a level. Weight in a distant band can pull a mark far out, and the centre too.", "Densities of states are of both spins, and are converged to about 5%, except beside narrow peaks and in dips. Those at the Fermi level are averaged over about 0.1 eV, so beside a steep edge they take in its tail.", "The rest of the states lies in shells that aren't named, such as most elements' outer s, or in no orbital, as between the atoms. Most metals' empty p shells aren't projected on, so their neighbours' counts and shares take in part of that weight.", "The d shell of Sc is wide enough to take in part of the neighbours' states, so its weight in the filled states and at the Fermi level can be too high.", "These states are calculated without spin–orbit coupling, which would split Sn 5p."], "values": {"filled_shells": {"Sc 3d": {"electrons_per_atom": 1.9, "centre_eV": -2.13, "lower_mark_eV": -6.0, "upper_mark_eV": -0.6}, "Cu 3d": {"electrons_per_atom": 9.7, "centre_eV": -3.57, "lower_mark_eV": -4.2, "upper_mark_eV": -2.7}, "Ag 4d": {"electrons_per_atom": 9.7, "centre_eV": -5.88, "lower_mark_eV": -6.4, "upper_mark_eV": -4.9}, "Sn 5s": {"electrons_per_atom": 1.5, "centre_eV": -8.15, "lower_mark_eV": -9.4, "upper_mark_eV": -3.8}, "Sn 5p": {"electrons_per_atom": 3.5, "centre_eV": -2.9, "lower_mark_eV": -5.7, "upper_mark_eV": -1.1}}, "states_at_the_fermi_level_per_eV_per_atom": 0.16, "mean_states_per_eV_per_atom_in_ranges_from_the_fermi_level": {"−1.5 to 0 eV": 0.42, "−0.3 to 0 eV": 0.1, "0 to 0.3 eV": 0.31, "0 to 1.5 eV": 0.73}, "shares_at_the_fermi_level_percent": {"Sc 3d": 68, "Sn 5p": 14, "Cu 3d": 4, "Ag 4d": 3, "Sn 5s": 1, "the rest": 10}, "states_at_the_fermi_level_per_eV_per_atom_of_its_element": {"Sc 3d": 0.32, "Cu 3d": 0.038, "Ag 4d": 0.028, "Sn 5s": 0.003, "Sn 5p": 0.069}}, "structure": {"cell": {"a": 4.484, "c": 7.001}, "sites": [["Sc", "1a", 0, 0, 0], ["Sc", "1a", 0, 0, 0.4909], ["Cu", "1b", "1/3", "2/3", 0.1656], ["Ag", "1c", "2/3", "1/3", 0.666], ["Sn", "1b", "1/3", "2/3", 0.7808], ["Sn", "1c", "2/3", "1/3", 0.2597]], "relaxed_in": "r²SCAN", "starting_structure": "a calculated one from the Open Quantum Materials Database"}, "ground_state": {"method": "r²SCAN", "program": "our DFT code", "energy_above_hull_meV_per_atom": 23, "magnetic_order": "none"}, "notes_on_the_results": {"notes": ["Within 1.5 eV of the Fermi level the density of states, per eV and atom and averaged over about 0.1 eV, is highest (1.55) at the upper end of that range. Within 1.5 eV of the Fermi level it is lowest (0.093) at −0.15 eV."]}, "run_times": {"this_property": ["Our DFT code, r²SCAN single point with density of states (6 atoms, 405 k-points, 2,890-point k-mesh for the density of states): 19 s on 16 vCPUs (AMD EPYC)."]}}